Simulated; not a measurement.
{"formula": "CdSe", "space_group": "P6_3mc", "property": "the optical frequencies, with the atoms that move in each", "method": {"name": "lattice dynamics at Γ, starting from the crystal as relaxed in LDA", "program": "our DFT code", "run_in": "LDA", "as_run": ["Our DFT code calculated the vibrations at Γ by perturbation theory in LDA, for the relaxed crystal."], "in_general": "The harmonic frequencies at the zone centre of the primitive cell are calculated in the ground state's own method and magnetic order, for a metal or an insulator. They leave out the longitudinal shift, anharmonicity and the rest of the zone, so they can't show that a crystal is stable. Against 15 or more crystals' measurements, r²SCAN's and HSE06's highest frequency was typically 2 or 3% off, more if soft. Our DFT code gives the force constants, or VASP the forces on displaced atoms, from which our own scripts take them. The scripts impose the crystal's symmetry and the acoustic sum rule, and find the modes."}, "notes": ["Our DFT code calculated the vibrations at Γ by perturbation theory in LDA, for the relaxed crystal."], "values": {"lowest_optical_vibration_at_Γ_in_cm⁻¹": 33, "highest_vibration_at_Γ_without_the_longitudinal_shift_in_cm⁻¹": 192}, "structure": {"cell": {"a": 4.249, "c": 6.939}, "sites": [["Cd", "2b", "1/3", "2/3", 0], ["Se", "2b", "1/3", "2/3", 0.3755]], "relaxed_in": "LDA", "starting_structure": "a measured one from the Crystallography Open Database"}, "notes_on_the_results": {"notes": ["Optical vibrations at Γ in cm⁻¹, each with the element that has the largest share of its kinetic energy: 33 (×2, 64% Cd), 125 (85% Cd), 173 (59% Se), 177 (×2, 59% Se), 180 (×2, 64% Se), 192 (85% Se). In a polar crystal these are the transverse frequencies.", "Each element's frequency in cm⁻¹, if one of its atoms moved in every primitive cell, all in step, with the other atoms held, as a root mean square over sites and directions: Cd 117 and Se 148. The root mean square of all the frequencies at Γ, with the three acoustic ones as zero, is 133 cm⁻¹."]}, "run_times": {"this_calculation": ["Our DFT code, LDA DFPT Γ-point phonons with their ground state (4 atoms, 486 k-points): 1.7 min on 4 vCPUs (Intel Xeon).", "Our DFT code, LDA DFPT Γ-point phonons with their ground state (4 atoms, 1,764 k-points): 2.9 min on 16 vCPUs (Intel Xeon).", "Together these used 54 vCPU-minutes."]}}